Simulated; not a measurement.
{"material": "amorphous Ge₂₄Se₆₀S₁₆", "family": "selector and phase-change alloys", "design": {"base": "Se", "second": "Ge", "second_percent": 24, "third": "S", "third_percent": 16, "fourth": null, "fourth_percent": 0}, "nominal_atomic_percent": {"Ge": 24.0, "S": 16.0, "Se": 60.0}, "method": "One cell of this glass, which learned potentials quenched from the melt and DFT then relaxed. One cell's values scatter about the glass's. The melts were cooled under a load, which was chosen to bring six trial glasses near their measured densities. So fast a quench leaves more disorder than a real glass has, and the composition may really crystallise or unmix. VASP then calculated the cells in r²SCAN+rVV10 at one k-point, without spin. A cell counts as relaxed if no force is over 0.15 eV/Å. A learned potential proposes how the ions follow a strain or a field, and directions in which it slides are pinned. That can leave one cell's modulus a fifth too high. The moduli are Voigt's averages, an upper bound. Neighbours are counted within 0.4 Å of the sum of their covalent radii but not across four-membered rings, and their means are over the atoms. The mean bond length averages each kind of bond's median. The formation energy is from the elements' crystals and molecules, whose runs had their own cutoff and k-meshes, with no correction. The electrons' responses are plain r²SCAN's. The spectrum is of independent electrons on a finer mesh, with the empty bands raised by HSE06's shift. Tauc's line is fitted where α is 100,000 to 400,000 per cm. The index is at 1550 nm, from that spectrum alone. The index leaves out the defects' absorption, below the Tauc gap or under 0.25 eV in r²SCAN. A nearly gapless cell's index can be a fifth from the others'.", "check_against_measurements": {"summary": "Against measurements on chalcogenide films and glasses, this method's mean error, and its root-mean-square error in a change, were: density 3% low and 4% (32 cases, and 1 with no value); Young's modulus 14% low and 20% (32 cases); index 7% high and 11% (18 cases); dielectric constant κ 4% high and 24% (8 cases, and 2 with no value); Tauc gap 22% low and 29% (27 cases). Over amorphous materials of all sorts, they were 1% high and 2% for 50 bond lengths, and 1% high and 13% for 53 coordination numbers. Between like materials the Tauc gap did no better than predicting no change. There were too few cases to judge dielectric constant κ. No formation energy or thermal conductivity was compared.", "properties": {"density": {"bar": "met", "least_change_taken_as_resolved": "10%"}, "Young's modulus": {"bar": "missed, with an error in a change of 20%, against a bar of 13% and 44% for predicting no change", "least_change_taken_as_resolved": "22%"}, "refractive index": {"bar": "missed, with an error in a change of 11%, against a bar of 3.5% and 22% for predicting no change", "least_change_taken_as_resolved": "13%"}, "mean bond length": {"bar": "missed, with an error in a change of 2.7% among films, against a bar of 2% and 22% for predicting no change", "least_change_taken_as_resolved": "4%"}, "mean coordination number": {"bar": "missed, with an error in a change of 13% (15% among films), against a bar of 10% and 69% for predicting no change", "least_change_taken_as_resolved": "17%"}}, "failed": {"Tauc gap, between like materials": "an error in a change of 29%, against a bar of 9% and 24% for predicting no change"}}, "atoms_in_the_cell": {"Ge": 24, "S": 16, "Se": 60}, "density_g_per_cm3": 3.76, "youngs_modulus_gpa": 10.626, "mean_coordination": 2.48, "mean_bond_length_angstrom": 2.337, "formation_energy_ev_per_atom": -0.16, "bulk_modulus_gpa": 8.794, "shear_modulus_gpa": 4.091, "failures": [], "structure_from_the_learned_potential": {"cubic_cell_side_angstrom": 14.51, "positions_angstrom": {"Ge": [[7.34, 4.192, 8.205], [9.029, 12.333, 13.123], [5.0, 5.152, 5.873], [1.394, 11.57, 1.655], [7.021, 10.915, 7.554], [4.709, 4.012, 0.593], [9.509, 10.962, 10.077], [1.921, 11.43, 7.285], [13.827, 2.395, 9.714], [13.723, 11.027, 9.257], [13.719, 9.386, 6.304], [2.291, 7.746, 6.309], [7.473, 2.661, 4.933], [7.289, 10.807, 4.096], [11.873, 6.275, 1.471], [5.866, 6.062, 13.098], [14.453, 0.286, 3.446], [12.491, 12.431, 1.853], [10.217, 3.903, 14.119], [12.263, 1.26, 0.811], [11.105, 7.433, 4.829], [10.038, 4.862, 6.025], [4.662, 10.819, 1.944], [9.116, 0.628, 14.304]], "S": [[9.041, 6.636, 5.087], [10.263, 0.87, 1.707], [6.213, 6.001, 7.557], [8.687, 9.719, 8.442], [6.994, 0.88, 3.651], [0.938, 5.872, 11.339], [5.752, 12.206, 3.279], [2.715, 10.158, 2.782], [14.046, 8.956, 8.468], [7.847, 11.44, 11.476], [13.775, 5.871, 10.093], [1.231, 11.972, 9.356], [0.849, 1.134, 5.334], [12.062, 2.701, 13.623], [9.538, 4.614, 8.191], [3.192, 9.587, 7.171]], "Se": [[13.922, 5.443, 2.289], [3.395, 13.144, 6.558], [8.204, 2.726, 13.755], [13.8, 2.241, 2.301], [11.136, 9.47, 11.057], [4.316, 12.091, 14.443], [4.638, 13.419, 8.546], [7.499, 13.427, 0.072], [11.39, 8.248, 2.627], [12.912, 10.923, 11.482], [10.564, 12.993, 9.447], [3.959, 6.972, 4.801], [0.112, 11.541, 5.783], [10.193, 5.893, 12.788], [2.573, 8.981, 10.674], [12.732, 2.201, 7.618], [13.244, 13.733, 0.041], [12.6, 4.163, 10.797], [7.967, 9.423, 2.286], [1.541, 4.408, 6.629], [1.16, 0.032, 11.713], [1.877, 13.71, 2.564], [6.438, 9.427, 5.813], [7.499, 5.65, 11.353], [3.643, 3.324, 6.595], [13.842, 10.486, 1.816], [4.619, 7.883, 10.668], [6.467, 4.607, 4.081], [10.277, 14.232, 12.456], [12.234, 6.761, 13.688], [0.691, 6.137, 0.415], [12.123, 12.234, 7.886], [10.211, 4.652, 1.846], [10.249, 11.696, 1.762], [6.861, 3.58, 10.439], [5.768, 8.717, 1.834], [4.041, 4.582, 12.888], [5.471, 8.368, 12.843], [9.82, 2.784, 4.895], [5.325, 11.289, 9.198], [2.158, 11.341, 13.92], [1.651, 2.886, 9.755], [8.983, 12.188, 5.02], [12.292, 5.551, 5.693], [7.504, 13.056, 6.641], [13.957, 0.354, 6.851], [10.33, 10.622, 14.181], [0.356, 7.856, 4.925], [1.188, 7.857, 12.235], [6.583, 5.493, 0.77], [6.683, 2.177, 7.126], [2.61, 6.606, 1.657], [11.39, 9.488, 5.969], [5.036, 1.644, 0.657], [12.538, 13.502, 3.967], [4.924, 1.224, 2.952], [13.472, 0.314, 10.895], [1.992, 6.207, 8.07], [3.123, 4.413, 2.292], [1.677, 2.266, 12.049]]}}, "structure_relaxed_by_dft": {"cubic_cell_side_angstrom": 14.564, "positions_angstrom": {"Ge": [[7.336, 4.197, 8.223], [9.08, 12.371, 13.196], [5.011, 5.163, 5.877], [1.386, 11.633, 1.689], [7.1, 10.968, 7.581], [4.721, 4.082, 0.624], [9.587, 11.016, 10.122], [1.915, 11.486, 7.265], [13.87, 2.424, 9.715], [13.809, 11.106, 9.271], [13.771, 9.411, 6.329], [2.275, 7.767, 6.375], [7.49, 2.698, 4.909], [7.315, 10.854, 4.099], [11.956, 6.287, 1.477], [5.855, 6.075, 13.11], [14.472, 0.235, 3.492], [12.517, 12.491, 1.87], [10.286, 3.904, 14.209], [12.297, 1.274, 0.867], [11.17, 7.435, 4.853], [10.065, 4.871, 6.05], [4.654, 10.871, 2.0], [9.155, 0.63, 14.391]], "S": [[9.091, 6.65, 5.098], [10.291, 0.865, 1.757], [6.24, 6.02, 7.551], [8.77, 9.765, 8.479], [7.01, 0.905, 3.627], [0.901, 5.86, 11.379], [5.764, 12.272, 3.313], [2.701, 10.235, 2.862], [14.12, 9.009, 8.505], [7.912, 11.482, 11.527], [13.8, 5.852, 10.099], [1.266, 12.074, 9.337], [0.884, 0.964, 5.397], [12.116, 2.683, 13.69], [9.544, 4.604, 8.219], [3.207, 9.662, 7.085]], "Se": [[14.029, 5.456, 2.237], [3.486, 13.131, 6.549], [8.254, 2.74, 13.859], [13.78, 2.235, 2.431], [11.244, 9.53, 11.046], [4.297, 12.188, 0.02], [4.6, 13.413, 8.591], [7.543, 13.468, 0.092], [11.466, 8.263, 2.659], [13.007, 10.998, 11.507], [10.628, 13.051, 9.496], [3.961, 7.012, 4.865], [0.068, 11.586, 5.797], [10.228, 5.91, 12.898], [2.62, 8.926, 10.564], [12.794, 2.265, 7.599], [13.288, 13.809, 0.073], [12.625, 4.166, 10.829], [7.954, 9.448, 2.289], [1.555, 4.472, 6.639], [1.059, 0.025, 11.788], [1.846, 13.836, 2.469], [6.496, 9.478, 5.837], [7.497, 5.633, 11.375], [3.652, 3.365, 6.663], [13.878, 10.552, 1.872], [4.692, 7.845, 10.631], [6.484, 4.636, 4.06], [10.34, 14.278, 12.558], [12.293, 6.753, 13.734], [0.747, 6.243, 0.397], [12.158, 12.243, 7.91], [10.32, 4.65, 1.889], [10.283, 11.72, 1.783], [6.87, 3.558, 10.457], [5.736, 8.758, 1.872], [4.004, 4.613, 12.967], [5.494, 8.388, 12.81], [9.843, 2.794, 4.909], [5.375, 11.29, 9.2], [2.165, 11.374, 14.02], [1.658, 2.854, 9.775], [9.046, 12.222, 5.001], [12.336, 5.539, 5.746], [7.614, 13.102, 6.654], [13.946, 0.338, 6.885], [10.391, 10.657, 14.256], [0.352, 7.867, 4.96], [1.226, 7.876, 12.162], [6.617, 5.549, 0.726], [6.64, 2.216, 7.092], [2.618, 6.717, 1.712], [11.437, 9.489, 6.007], [5.04, 1.709, 0.687], [12.534, 13.531, 4.004], [4.929, 1.221, 2.972], [13.452, 0.354, 10.879], [1.972, 6.238, 8.145], [3.156, 4.515, 2.337], [1.678, 2.227, 12.066]]}}, "run_times": ["melt and quench on a learned NEP in LAMMPS, and an anneal on PET-MAD-S 1.6, 6 runs (100 atoms): 1,118 to 1,384 s each on 4 vCPUs (AMD EPYC).", "r²SCAN+rVV10 relaxation in VASP, 6 runs (100 atoms): 465 to 2,096 s each on 16 vCPUs (AMD EPYC).", "r²SCAN response to a field in VASP, 4 runs (100 atoms): 1,029 to 2,728 s each on 16 vCPUs (AMD EPYC, Intel Xeon).", "r²SCAN+rVV10 force constants in VASP, 3 runs (100 atoms): 573 to 852 s each on 16 vCPUs (AMD EPYC).", "r²SCAN+rVV10 elastic constants in VASP, 6 runs (100 atoms): 1,197 to 1,751 s each on 16 vCPUs (AMD EPYC).", "HSE06 levels in VASP, 4 runs (100 atoms): 177 to 273 s each on 16 vCPUs (AMD EPYC).", "r²SCAN optical spectrum in VASP, 4 runs (100 atoms): 732 to 993 s each on 16 vCPUs (AMD EPYC)."]}